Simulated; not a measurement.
{"formula": "Ba3Sr3AgZn2", "space_group": "P-62m", "property": "relaxed structure and formation energy", "method": {"name": "r²SCAN", "program": "dft", "known_error": "On alloys and other crystals with few anions or none in our tests, it missed measured formation enthalpies by 0.05 eV per atom and volumes by 1.5% on average. Its competing phases and elements may have used any of our builds. Put on one zero, their energies agreed within 0.13 meV per atom in nine of ten, but about one magnetic run in fifty ended in another state."}, "notes": ["A learned potential took the relaxation's first steps, and DFT finished it. No distortion of lower symmetry was looked for, except any that an order of spins or orbitals brings, so the crystal may be unstable against one.", "The hull is built from a list of measured and predicted phases of these elements, in the same method. Most of those were relaxed by a learned potential and then loosely by DFT, which in a few left the potential's cell as it was.", "In our tests the cohesive energies of 22 transition metals missed by 0.4 eV per atom on average, and a compound carries its elements' errors in proportion.", "The states at the Fermi level are averaged over about 0.1 eV.", "The formation energy is relative to bcc Ba, fcc Sr (ferromagnetic in r²SCAN, unlike the real metal; the moments lower that metal by about 8 meV per Sr atom), fcc Ag and hcp Zn.", "Our list of phases has no other structure of this formula, so none was compared.", "r²SCAN can give a metal moments that are too large, or that the real one lacks, and can choose the wrong order."], "caution": "Some of these results are doubtful; see the notes after them.", "structure": {"cell": {"a": 8.773, "c": 5.502}, "sites": [["Ba", "3f", 0.4007, 0, 0], ["Sr", "3g", 0.738, 0, 0.5], ["Ag", "1a", 0, 0, 0], ["Zn", "2d", "1/3", "2/3", 0.5]], "relaxed_in": "r²SCAN", "before_relaxation": {"source": "a calculated one from the Alexandria database", "space_group": "P-62m", "cell": {"a": 9.189, "c": 5.049}, "sites": [["Ba", "3f", 0.407, 0, 0], ["Sr", "3g", 0.7472, 0, 0.5], ["Ag", "1a", 0, 0, 0], ["Zn", "2d", "1/3", "2/3", 0.5]]}}, "values": {"formation_energy_eV_per_atom": -0.09, "energy_above_hull_meV_per_atom": 73, "cohesive_energy_eV_per_atom": 2.01, "band_gap_eV": 0.0, "states_at_fermi_level_per_eV_per_atom": 0.8, "unenhanced_sommerfeld_coefficient_mJ_per_K2_per_mol_of_atoms": 1.89, "density_g_per_cm3": 4.14, "volume_Å3_per_atom": 40.75, "magnetic_order": "ferrimagnetic", "kind_of_order_is_decided_in_this_method": false, "net_moment_μB_per_formula_unit": 0.28, "dimensions_of_bonding": 3, "is_polar": false, "nearest_neighbours_Å": {"Sr–Zn": 3.28, "Ba–Ag": 3.52}, "neighbours": {"Ba": "1 Ag at 3.52 Å, 4 Zn at 3.84 Å and 6 Sr (2 at 4.04 and 4 at 4.14 Å)", "Sr": "2 Zn at 3.28 Å, 2 Ag at 3.59 Å, 2 Sr at 3.98 Å and 6 Ba (2 at 4.04 and 4 at 4.14 Å) [distorted cuboctahedron]", "Ag": "3 Ba at 3.52 Å and 6 Sr at 3.59 Å", "Zn": "3 Sr at 3.28 Å and 6 Ba at 3.84 Å"}, "lowest_mixture_of_other_formulas": [{"formula": "Ba2Zn", "space_group": "I4/mmm", "share_of_atoms": 0.49, "formation_energy_eV_per_atom": -0.149, "structure_is_from": "the Materials Project"}, {"formula": "Sr3Ag2", "space_group": "R-3", "share_of_atoms": 0.278, "formation_energy_eV_per_atom": -0.236, "structure_is_from": "the Materials Project"}, {"formula": "SrZn", "space_group": "Pnma", "share_of_atoms": 0.117, "formation_energy_eV_per_atom": -0.201, "structure_is_from": "the Materials Project"}, {"formula": "BaSr17", "space_group": "C2/m", "share_of_atoms": 0.114, "formation_energy_eV_per_atom": -0.006, "structure_is_by_analogy": true}], "energy_above_that_mixture_meV_per_atom": 73}, "notes_on_the_results": {"notes": ["The magnetic order is undecided, since no other order was obtained on this structure."]}, "run_times": {"relaxation_and_ground_state": ["The learned potential PET-MAD, first guess at the structure, which DFT may not use (9 atoms): 15 s on 4 vCPUs (AMD EPYC).", "r²SCAN single point, 6 runs (9 atoms): from 11 s (112 k-points, light settings) to 67 s (128 k-points, spin-polarised, light settings) on 4 vCPUs (AMD EPYC), summing to 4.5 min.", "r²SCAN single point, 7 runs (spin-polarised): from 35 s (18 atoms, 4×4×4 k-mesh, light settings) to 2.8 min (18 atoms, 56 k-points, light settings) on 16 vCPUs (AMD EPYC), summing to 10 min.", "r²SCAN relaxation, 9 runs: from 12 s (9 atoms, 360 k-points, 2 steps) to 5.2 min (18 atoms, 180 k-points, spin-polarised, 5 steps) on 16 vCPUs (AMD EPYC), summing to 16 min.", "r²SCAN single point with band energies (9 atoms, 240 k-points, bands at 137 k-points, spin-polarised): 64 s on 16 vCPUs (AMD EPYC).", "Together these used 7.5 vCPU-hours."]}}